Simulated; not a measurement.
{"formula": "YSc4Se6", "space_group": "Cmcm", "property": "Bader charges", "method": {"name": "r²SCAN, with Bader's analysis of the density", "program": "our DFT code", "known_error": "In our tests on over 100 crystals, our DFT code's and VASP's mean charges of an element differed by 0.01 e in the median, and by about 0.3 e at most, in perchlorates, where our DFT code's match a calculation with all the electrons."}, "notes": ["Sites are numbered by element in the order of the structure's list, and are given only where an element's atoms differ by 0.05 e or more.", "A Bader charge is not an oxidation state: in a salt it's usually smaller, and in an alloy it also counts how the atoms share the space.", "Our own script averages the atoms' charges, and gives any maximum of the density on a bond between two like atoms of a non-metal or metalloid to those atoms.", "Electrons between the atoms, as in an electride, count as an atom's unless the density has a maximum there."], "structure": {"cell": {"a": 3.844, "b": 12.702, "c": 19.878}, "sites": [["Y", "4c", 0, 0.1519, 0.25], ["Sc", "8f", 0, 0.0929, 0.6244], ["Sc", "8f", 0, 0.3579, 0.5381], ["Se", "4a", 0, 0, 0], ["Se", "4c", 0, 0.8169, 0.25], ["Se", "8f", 0, 0.269, 0.0878], ["Se", "8f", 0, 0.4524, 0.6619]], "relaxed_in": "r²SCAN", "starting_structure": "a calculated one from the Alexandria database"}, "values": {"mean_charges_e": {"Y": 1.95, "Sc": 1.64, "Se": -1.42}, "charges_of_unlike_sites_e": {"Sc1": 1.67, "Sc2": 1.61, "Se1": -1.54, "Se2": -1.28, "Se3": -1.48, "Se4": -1.37}, "mean_basin_volumes_Å3": {"Y": 15.5, "Sc": 11.3, "Se": 30.3}}, "ground_state": {"method": "r²SCAN", "program": "our DFT code", "energy_above_hull_meV_per_atom": 31, "magnetic_order": "none"}, "run_times": {"this_property": ["Our DFT code, r²SCAN single point with Bader charges (22 atoms, 216 k-points): 52 s on 16 vCPUs (Intel Xeon)."]}}